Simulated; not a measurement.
{"formula": "Ti3TaRh2", "space_group": "P4/mmm", "property": "plasma frequency and Fermi velocity", "method": {"name": "r²SCAN", "program": "The DFT code and BoltzTraP2 26.3.1", "known_error": "In our tests on 28 metals, its plasma frequencies missed the measured ones by 13% in the median and were mostly too high, most of all in the magnets Fe and FeSn, at 1.7 and 2.6 times the measured."}, "notes": ["BoltzTraP2 interpolated the bands from 528 irreducible k-points. The sums over the Fermi surface are at 300 K, without spin–orbit coupling. The plasma frequency is Drude's, unscreened. All electrons are taken to have one mean free path λ, which isn't calculated. Correlations that make electrons heavier are left out."], "structure": {"cell": {"a": 3.115, "c": 9.628}, "sites": [["Ti", "1a", 0, 0, 0], ["Ti", "2g", 0, 0, 0.3206], ["Ta", "1d", 0.5, 0.5, 0.5], ["Rh", "2h", 0.5, 0.5, 0.1545]], "relaxed_in": "r²SCAN", "starting_structure": "a calculated one from the Alexandria database"}, "values": {"plasma_frequency_eV": 4.26, "rms_fermi_velocity_1e5_m_per_s": 4.06, "resistivity_times_mean_free_path_1e-16_ohm_m2": 11.7, "lowest_plasma_frequency_eV": 2.17, "highest_plasma_frequency_eV": 4.98, "resistivity_times_mean_free_path_along_best_axis_1e-16_ohm_m2": 8.65, "resistivity_times_mean_free_path_along_worst_axis_1e-16_ohm_m2": 39.5}, "ground_state": {"method": "r²SCAN", "program": "dft", "energy_above_hull_meV_per_atom": 39, "magnetic_order": "none"}, "notes_on_the_results": {"notes": ["The plasma frequency is 4.98 eV in the ab plane and 2.17 along c, with a root mean square of 4.26. On their own k-mesh, these sums have 0.66 states per eV and atom at the Fermi level.", "The resistivity times λ is 8.65 × 10⁻¹⁶ Ω m² in the ab plane and 39.5 along c, with a harmonic mean of 11.7."]}, "run_times": {"this_property": ["r²SCAN single point with band energies, 4 runs (6 atoms, 486 k-points): from 21 s (bands at 90 k-points) to 42 s (bands at 320 k-points) on 4 vCPUs (Intel Xeon), summing to 2.2 min.", "r²SCAN single point with band energies (6 atoms, 486 k-points, bands at 528 k-points): 8 s on 16 vCPUs (AMD EPYC).", "BoltzTraP2, band interpolation and Boltzmann transport, 3 runs (6 atoms, 8 bands): from 5 s (90 irreducible k-points) to 9 s (528 irreducible k-points) on 4 vCPUs (AMD EPYC), summing to 19 s.", "Together these used 12 vCPU-minutes."]}}